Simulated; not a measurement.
{"property": "formation energy and charge levels of a defect in a 2D semiconductor or insulator", "host": "monolayer HfSe₂ (1T)", "formula": "HfSe2", "defect": "the atoms of CN on a site of Se", "symbol": "CN_Se", "series": ["Groups on a site of Se, in monolayer HfSe₂, with what is put in changing", "Monolayers with CN on the site of an anion, with the host changing"], "method": "Plane-wave PAW DFT in our DFT code, on a free-standing monolayer that repeats only in its plane, with no symmetry and no vibrations. r²SCAN+rVV10 made 79 rough relaxations in a cell of 36 sites at one k-point, from different sites, remade bonds, random moves and net spins, and from the lowest neutral shapes among 120 relaxations in a learned potential. The search had no starts from the learned potential PET-MAD. In 3,051 other cases its starts gave a neutral form over 0.1 eV (4% of a typical gap) below the other first starts' in 1.0%, and such a form of another defect in 2.4%. That test covered only neutral states. r²SCAN+rVV10 relaxed the lowest few at each charge in the main cell of 108 sites at Γ, and HSE06, which has no dispersion here, relaxed the lowest few of those, and each charge's shape at the next. r²SCAN+rVV10 also tried HSE06's lowest. rev-vdW-DF2 relaxed only r²SCAN+rVV10's lowest, or failing that HSE06's. Each of these three functionals has its own lattice, which is held. Forces were brought under 0.025 eV/Å. The charges from −2 to +2 were tried. The screened hybrid is a single point on HSE06's structure. It is r²SCAN with a share of exact exchange that follows the sheet's calculated screening, from 8% at short range to 100% at long range. Spin–orbit coupling is only in the values that name it, which are single points with any moment along the normal. Each listed charge's lowest state in the main cell was tested by our DFT code's search for lower electronic states. A charged cell is corrected to a lone defect by our own form of the dielectric-slab correction (after Komsa and others, Phys. Rev. X 4, 031044), with r²SCAN+rVV10's static polarisabilities and the far atoms' potentials.", "lab_check_and_known_error": "This kind missed its lab check for levels, sites and ionisation energies, and passed it for the type of doping. The levels were measured by tunnelling in Mo and W dichalcogenides on substrates, while these sheets are free, and are themselves uncertain by 0.1 to 0.35 eV. With spin–orbit shifts added, HSE06's one-electron levels missed 21 measured depths by 0.30 eV on average (14% of the gap, against a mark of 10%), mostly by being shallower, and ordered 87% of clearly different pairs rightly. Its charge transition levels missed 12 by 0.29 eV (15%), the screened hybrid's by 0.27 (14%), and both ordered only 55% rightly. HSE06 had the measured type of doping in 24 of 26 cases, and the site, shape or spin in 10 of 14, some of them measured on thicker crystals, and two hosts' ionisation energies missed by 3% on average. Before doubtful measurements were set aside those were 25 of 29, 10 of 15 and, for three hosts, 6%. No formation energy was checked against a measurement. In r²SCAN+rVV10, and mostly in Mo and W dichalcogenides, a cell about twice as large moved formation energies and levels by 0.02 eV on average (under 1% of the mean energy or gap), though a shallow carrier's can move by 0.2. In that functional VASP repeated 49 formation energies to 0.02 eV on average (0.7% of their mean size), and 99 levels to under 0.01 eV (0.3% of the gap). In 59 cases from across this kind, a search with three times the starts found an HSE06 state that was over 0.1 eV lower (4% of a typical gap) at 10 of 195 charges, by up to 0.85 eV, though at none in a Mo or W dichalcogenide.", "definitions": "A defect counts as named while its guests stay near their sites and no other atom leaves its own by most of a bond. Other defects of the same atoms, such as swaps, weren't searched in full. Charge transition levels are thermodynamic, between the lowest shapes and spins found at each charge, and include the weakly screened energy of charging a sheet in vacuum. Of the band gaps, only the screened hybrid's and G₀W₀'s have that energy too, so a level just beyond another method's edge (a negative depth) can be inside a free sheet's gap. The screened hybrid's depths can be a few tenths of an eV too large, as its gap is mostly wider than G₀W₀'s and lacks spin–orbit coupling. A substrate or a dielectric would narrow the gap, and make donors and acceptors shallower. A carrier spreads over the cell if its mean weight on the outer half of the atoms is over 60% of that on all. A charge that is only such a carrier isn't counted, and a method that doesn't hold a charge has no value for its levels. A defect that is positive at mid-gap acts as a donor, and one that is negative as an acceptor, while a neutral one may still be a deep trap. There two charges are given where a level lies within 0.1 eV, and a neutral defect's spread carrier counts as given up. The screening length is 2π times the in-plane polarisability. One-electron levels are Kohn–Sham eigenvalues above that method's valence band, aligned by the far atoms with no charge correction. They're among the ten bands on either side of the last filled one, less those that spread over the cell. Without spin or spin–orbit coupling each holds two electrons. HSE06's solid reservoirs have r²SCAN+rVV10's cells, which are scaled to its own minimum unless they hold layers, chains or molecules. In a limit that is rich in one of the host's elements, the monolayer sets the other's, and no further compound is considered. A method in which the monolayer is unstable against its elements has no such limits. Heights count from the bent sheet, and nearest atoms are in Å from the defect's middle, with z along the normal. Moments are Hirshfeld's. A small v is a vacancy.", "notes": ["At the charge +2, r²SCAN+rVV10 didn't hold a further hole at the defect."], "host_values": {"lattice_constants_Å": {"HSE06": [3.771], "r²SCAN+rVV10": [3.755], "rev-vdW-DF2": [3.75]}, "bonds_in_HSE06_Å": {"Hf–Se": [2.68]}, "band_gap_eV": {"HSE06": 1.36, "screened hybrid": 2.06, "r²SCAN+rVV10": 0.95, "rev-vdW-DF2": 0.57, "r²SCAN+rVV10 with spin–orbit coupling": 0.78, "G₀W₀ from r²SCAN, on HSE06's structure": 2.03}, "valence_band_from_the_vacuum_eV": {"HSE06": -6.14, "screened hybrid": -6.49, "r²SCAN+rVV10": -5.9, "rev-vdW-DF2": -5.69, "r²SCAN+rVV10 with spin–orbit coupling": -5.71}, "static_screening_length_in_r²SCAN+rVV10_Å": 133.8, "formation_energy_eV_per_formula_unit": {"HSE06": -4.65, "r²SCAN+rVV10": -4.4, "rev-vdW-DF2": -3.82}}, "formation_energy_when_neutral_eV": {"caution": "Some of these results are doubtful; see the notes after them.", "from graphite, N₂ gas and solid Se (P3_121)": {"HSE06": 3.1, "r²SCAN+rVV10": 2.75, "rev-vdW-DF2": 2.41}, "on the two limits": "They are lower bounds, since a guest's own compounds with the host's elements may form first, which can raise them by several eV.", "Hf-rich, with C from graphite and N from N₂ gas": {"HSE06": 0.78, "r²SCAN+rVV10": 0.55, "rev-vdW-DF2": 0.49}, "Se-rich, with C from graphite and N from N₂ gas": {"HSE06": 3.1, "r²SCAN+rVV10": 2.75, "rev-vdW-DF2": 2.41}, "notes_on_the_results": {"caution": ["In r²SCAN+rVV10 and rev-vdW-DF2 a carrier spreads over the cell, unlike in HSE06."]}}, "charge_with_the_Fermi_level_at_mid_gap": {"HSE06": "+1", "screened hybrid": "+1", "r²SCAN+rVV10": "+1", "rev-vdW-DF2": "+1"}, "charges_stable_within_the_gap": {"HSE06": [1, -1], "screened hybrid": [1, -1, -2]}, "charge_transition_levels": [{"transition": "(+1/0)", "caution": "Some of these results are doubtful; see the notes after them.", "from_the_vacuum_eV": {"HSE06": -5.05, "screened hybrid": -5.12, "r²SCAN+rVV10": -5.17, "rev-vdW-DF2": -5.32, "r²SCAN+rVV10 with spin–orbit coupling": -5.15}, "above_the_valence_band_eV": {"HSE06": 1.09, "screened hybrid": 1.38, "r²SCAN+rVV10": 0.73, "rev-vdW-DF2": 0.37, "r²SCAN+rVV10 with spin–orbit coupling": 0.56}, "below_the_conduction_band_eV": {"HSE06": 0.27, "screened hybrid": 0.68, "r²SCAN+rVV10": 0.22, "rev-vdW-DF2": 0.2, "r²SCAN+rVV10 with spin–orbit coupling": 0.22}, "notes_on_the_results": {"caution": ["In r²SCAN+rVV10, rev-vdW-DF2 and r²SCAN+rVV10 with spin–orbit coupling a carrier spreads over the cell, unlike in HSE06. In HSE06 the charge 0 is never the lowest (negative U)."]}}, {"transition": "(0/-1)", "caution": "Some of these results are doubtful; see the notes after them.", "from_the_vacuum_eV": {"HSE06": -5.12, "screened hybrid": -5.15, "r²SCAN+rVV10": -5.11, "rev-vdW-DF2": -5.11, "r²SCAN+rVV10 with spin–orbit coupling": -5.1}, "above_the_valence_band_eV": {"HSE06": 1.02, "screened hybrid": 1.34, "r²SCAN+rVV10": 0.79, "rev-vdW-DF2": 0.58, "r²SCAN+rVV10 with spin–orbit coupling": 0.62}, "below_the_conduction_band_eV": {"HSE06": 0.34, "screened hybrid": 0.72, "r²SCAN+rVV10": 0.16, "rev-vdW-DF2": -0.02, "r²SCAN+rVV10 with spin–orbit coupling": 0.17}, "notes_on_the_results": {"caution": ["In r²SCAN+rVV10, rev-vdW-DF2 and r²SCAN+rVV10 with spin–orbit coupling a carrier spreads over the cell, unlike in HSE06. In HSE06 the charge 0 is never the lowest (negative U)."]}}, {"transition": "(-1/-2)", "from_the_vacuum_eV": {"HSE06": -4.71, "screened hybrid": -4.78, "r²SCAN+rVV10": -4.76, "rev-vdW-DF2": -4.81, "r²SCAN+rVV10 with spin–orbit coupling": -4.75}, "above_the_valence_band_eV": {"HSE06": 1.43, "screened hybrid": 1.72, "r²SCAN+rVV10": 1.14, "rev-vdW-DF2": 0.88, "r²SCAN+rVV10 with spin–orbit coupling": 0.97}, "below_the_conduction_band_eV": {"HSE06": -0.07, "screened hybrid": 0.34, "r²SCAN+rVV10": -0.19, "rev-vdW-DF2": -0.31, "r²SCAN+rVV10 with spin–orbit coupling": -0.19}}, {"transition": "(+1/-1)", "from_the_vacuum_eV": {"HSE06": -5.08, "screened hybrid": -5.14, "r²SCAN+rVV10": -5.14, "rev-vdW-DF2": -5.22, "r²SCAN+rVV10 with spin–orbit coupling": -5.13}, "above_the_valence_band_eV": {"HSE06": 1.05, "screened hybrid": 1.36, "r²SCAN+rVV10": 0.76, "rev-vdW-DF2": 0.48, "r²SCAN+rVV10 with spin–orbit coupling": 0.59}, "below_the_conduction_band_eV": {"HSE06": 0.31, "screened hybrid": 0.7, "r²SCAN+rVV10": 0.19, "rev-vdW-DF2": 0.09, "r²SCAN+rVV10 with spin–orbit coupling": 0.19}}], "agreement_of_the_methods": "HSE06, r²SCAN+rVV10 and rev-vdW-DF2 agree on the sign of the formation energy from the elements, and span 0.69 eV, or 22% of the largest. HSE06, screened hybrid, r²SCAN+rVV10 and rev-vdW-DF2 agree on its charge at mid-gap. From the vacuum, the 4 functionals' (+1/0) levels span 0.27 eV, or 20% of HSE06's gap. From the vacuum, the 4 functionals' (0/-1) levels span 0.04 eV, or 3% of HSE06's gap. From the vacuum, the 4 functionals' (-1/-2) levels span 0.10 eV, or 7% of HSE06's gap. From the vacuum, the 4 functionals' (+1/-1) levels span 0.14 eV, or 10% of HSE06's gap.", "states": [{"charge": 1, "method": "HSE06", "net_spin_μB": 0, "structure": "One C lies 0.47 Å inwards and 0.54 Å sideways from a site of Se, with 1 N at 1.17 Å and 3 Hf at 2.31 and 2.87 (×2) Å. One N lies 0.24 Å inwards and 0.61 Å sideways from a site of Se, with 1 C at 1.17 Å and 2 Hf at 2.48 Å.", "Bader_charges_e": ["C +0.72", "N -1.57"], "one_electron_levels_in_the_gap_eV": {"HSE06": [], "r²SCAN+rVV10 with spin–orbit coupling": []}, "charge_correction_eV": 0.44, "nearest_atoms": ["C 0.50 0.29 1.03", "N -0.50 -0.29 1.28", "Hf 2.16 1.25 -0.24", "Hf -0.05 -2.30 -0.09", "Hf -2.01 1.11 -0.09", "Se 1.85 -1.05 -1.55", "Se 0.01 2.13 -1.55", "Se -1.89 -3.26 1.53", "Se -3.77 0.00 1.53", "Se -1.89 -1.09 -1.60", "Se 3.81 0.08 1.46", "Se 1.97 3.27 1.46", "Se -1.83 3.21 1.52", "Se 1.86 -3.19 1.52", "Hf -3.79 -2.19 -0.05"]}, {"charge": 0, "method": "HSE06", "net_spin_μB": 1, "structure": "One C lies 0.50 Å inwards and 0.47 Å sideways from a site of Se, with 1 N at 1.20 Å and 3 Hf at 2.23, 2.51 and 2.80 Å. One N lies 0.23 Å inwards and 0.69 Å sideways from a site of Se, with 1 C at 1.20 Å and 2 Hf at 2.30 and 2.34 Å.", "largest_moments_μB": ["Hf 0.22", "C 0.16", "Hf 0.13", "N 0.11", "Se 0.06"], "Bader_charges_e": ["C +0.44", "N -1.55"], "one_electron_levels_in_the_gap_eV": {"HSE06": ["0.59: up, filled, 40% on Hf, 31% on Se, 17% on C, 11% on N"], "r²SCAN+rVV10 with spin–orbit coupling": []}, "nearest_atoms": ["C 0.46 0.36 1.02", "N -0.46 -0.36 1.31", "Hf 2.06 1.31 -0.21", "Hf 0.00 -2.22 0.03", "Hf -1.72 1.11 0.01", "Se 1.87 -1.02 -1.51", "Se -1.87 -3.27 1.59", "Se -3.68 0.04 1.56", "Se -1.81 -1.06 -1.57", "Se 0.06 2.28 -1.68", "Se 2.00 3.34 1.47", "Se 3.84 0.14 1.49", "Se 1.94 -3.16 1.59", "Se -1.73 3.30 1.54", "Hf -3.71 -2.12 0.00"], "next_states_found": [{"higher_by_eV": {"HSE06": 0.03}, "net_spin_μB": 1, "structure": "One C lies 0.48 Å inwards and 0.52 Å sideways from a site of Se, with 1 N at 1.18 Å and 3 Hf at 2.28 and 2.81 (×2) Å. One N lies 0.23 Å inwards and 0.63 Å sideways from a site of Se, with 1 C at 1.18 Å and 2 Hf at 2.43 Å."}]}, {"charge": -1, "method": "HSE06", "net_spin_μB": 0, "structure": "One C lies 0.58 Å inwards and 0.33 Å sideways from a site of Se, with 1 N at 1.25 Å and 3 Hf at 2.15 and 2.39 (×2) Å. One N lies 0.26 Å inwards and 0.87 Å sideways from a site of Se, with 1 C at 1.25 Å and 2 Hf at 2.15 Å.", "Bader_charges_e": ["C -0.03", "N -1.48"], "one_electron_levels_in_the_gap_eV": {"HSE06": ["0.16: filled, 39% on Se, 31% on Hf, 19% on C, 11% on N", "1.29: empty, 52% on Hf, 33% on Se, 8% on C, 7% on N"], "r²SCAN+rVV10 with spin–orbit coupling": ["0.07 (×2): filled", "0.66 (×2): empty"]}, "charge_correction_eV": 0.43, "nearest_atoms": ["C 0.52 0.30 1.00", "N -0.52 -0.30 1.34", "Hf 0.27 -1.94 0.20", "Hf -1.54 1.21 0.20", "Hf 2.08 1.20 -0.17", "Se -1.65 -0.95 -1.48", "Se -1.70 -3.20 1.64", "Se -3.62 0.12 1.65", "Se 0.15 2.33 -1.61", "Se 2.09 -1.04 -1.62", "Se 3.99 0.18 1.49", "Se 2.15 3.37 1.49", "Hf -3.50 -2.02 0.06", "Se -1.61 3.43 1.63", "Se 2.17 -3.11 1.63"], "next_states_found": [{"higher_by_eV": {"HSE06": 0.24}, "net_spin_μB": 2, "structure": "One C lies 0.51 Å inwards and 0.35 Å sideways from a site of Se, with 1 N at 1.23 Å and 3 Hf at 2.15 and 2.43 (×2) Å. One N lies 0.78 Å sideways from a site of Se, with 1 C at 1.23 Å and 2 Hf at 2.30 Å."}]}, {"charge": -2, "method": "HSE06", "net_spin_μB": 1, "structure": "One C lies 0.57 Å inwards and 0.30 Å sideways from a site of Se, with 1 N at 1.29 Å and 3 Hf at 2.07 and 2.28 (×2) Å. One N lies 0.10 Å inwards and 0.88 Å sideways from a site of Se, with 1 C at 1.29 Å and 2 Hf at 2.15 Å.", "largest_moments_μB": ["N 0.22", "Hf 0.19", "C 0.16", "Hf 0.09", "Hf 0.09"], "Bader_charges_e": ["C -0.37", "N -1.41"], "one_electron_levels_in_the_gap_eV": {"HSE06": ["0.43: up, filled, 37% on Hf, 26% on Se, 20% on C, 17% on N", "0.10: down, filled, 36% on Se, 33% on Hf, 19% on C, 12% on N", "1.35: down, empty, 55% on Hf, 33% on Se, 6% on C, 6% on N"], "r²SCAN+rVV10 with spin–orbit coupling": ["0.25: filled", "0.72: empty"]}, "charge_correction_eV": 1.78, "nearest_atoms": ["C -0.51 0.30 1.00", "N 0.51 -0.30 1.50", "Hf -2.00 1.15 -0.16", "Hf -0.28 -1.83 0.22", "Hf 1.45 1.15 0.23", "Se 1.69 -3.18 1.64", "Se 3.60 0.13 1.65", "Se 1.63 -0.94 -1.50", "Se -0.16 2.38 -1.63", "Se -2.14 -1.05 -1.63", "Se -2.17 3.38 1.49", "Se -4.01 0.18 1.48", "Hf 3.46 -1.99 0.08", "Se 1.59 3.44 1.64", "Se -2.18 -3.09 1.63"]}], "lowest_neutral_shapes_of_the_search": [{"method": "r²SCAN+rVV10, roughly, in the small cell", "above_the_lowest_eV": 0.0, "net_spin_μB": 1, "structure": "One C lies 0.51 Å inwards and 0.45 Å sideways from a site of Se, with 1 N at 1.21 Å and 3 Hf at 2.21, 2.48 and 2.75 Å. One N lies 0.21 Å inwards and 0.72 Å sideways from a site of Se, with 1 C at 1.21 Å and 2 Hf at 2.28 and 2.31 Å."}, {"method": "r²SCAN+rVV10, roughly, in the small cell", "above_the_lowest_eV": 0.31, "net_spin_μB": 1, "structure": "One C lies 0.46 Å inwards and 0.20 Å sideways from a site of Se, with 1 N at 1.20 Å and 3 Hf at 2.38, 2.40 and 2.53 Å. One N lies 0.31 Å outwards and 0.71 Å sideways from a site of Se, with 1 C at 1.20 Å and 1 Hf at 2.26 Å."}, {"method": "r²SCAN+rVV10, roughly, in the small cell", "above_the_lowest_eV": 1.85, "net_spin_μB": 1, "structure": "One C lies 0.18 Å from the sheet's middle plane, with 2 Se at 1.94 and 1.98 Å and 3 Hf at 2.23 (×2) and 2.27 Å. One N lies 0.78 Å inwards and 0.26 Å sideways from a site of Se, with 3 Hf at 2.00, 2.02 and 2.08 Å. Of the host's atoms, these have drawn together: Hf–Hf from 3.75 to 3.21 Å and Hf–Hf from 3.75 to 3.26 Å."}], "run_times": ["r²SCAN+rVV10 single point in our DFT code (36 atoms): 17 s on 4 vCPUs (AMD EPYC).", "r²SCAN+rVV10 rough relaxations of the search, up to eight in turn, in our DFT code, 17 runs (37 atoms): 123 to 2,132 s each on 4 vCPUs (AMD EPYC 9755).", "relaxations with a learned potential, and not DFT (37 atoms): 9 s on one shared H100.", "r²SCAN+rVV10 single point in our DFT code, 6 runs (108 to 109 atoms): 94 to 439 s each on 16 vCPUs (AMD EPYC, AMD EPYC 9755).", "r²SCAN+rVV10 relaxation in our DFT code, 7 runs (109 atoms): 414 to 1,683 s each on 16 vCPUs (AMD EPYC 9755).", "r²SCAN+rVV10 relaxation in our DFT code, in which at least one calculation stopped for want of memory, 4 runs (109 atoms): 671 to 909 s each on 16 vCPUs (AMD EPYC 9755).", "r²SCAN+rVV10 relaxation in our DFT code, 4 runs (109 atoms): 20 to 32 s each on one H100.", "HSE06 single point in our DFT code (108 atoms): 19 s on one H100.", "HSE06 relaxation in our DFT code, 11 runs (109 atoms): 21 to 59 s each on one H100.", "HSE06 search for a lower electronic state in our DFT code, 5 runs (109 atoms): 71 to 103 s each on one H100.", "r²SCAN+rVV10 search for a lower electronic state in our DFT code, in which at least one calculation stopped for want of memory, 2 runs (109 atoms): 730 to 783 s each on 16 vCPUs (AMD EPYC 9755).", "r²SCAN+rVV10 search for a lower electronic state in our DFT code, 2 runs (109 atoms): 25 to 35 s each on one H100.", "screened hybrid single point in our DFT code (108 atoms): 45 s on one H200.", "screened hybrid single point with a search for a lower electronic state in our DFT code, 4 runs (109 atoms): 108 to 223 s each on one H100.", "rev-vdW-DF2 single point in our DFT code (108 atoms): 130 s on 16 vCPUs (AMD EPYC).", "rev-vdW-DF2 relaxation with a search for a lower electronic state in our DFT code, 4 runs (109 atoms): 310 to 856 s each on 16 vCPUs (AMD EPYC 9755).", "r²SCAN+rVV10 spin–orbit single point in our DFT code (108 atoms): 25 s on one H200.", "r²SCAN+rVV10 spin–orbit single point with a search for a lower electronic state in our DFT code, 4 runs (109 atoms): 38 to 83 s each on one H100.", "r²SCAN+rVV10 search for a lower electronic state in our DFT code, 2 runs (109 atoms): 1,049 to 1,186 s each on 16 vCPUs (AMD EPYC 9755)."]}